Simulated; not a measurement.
{"formula": "Zr2Ta2Ru", "space_group": "I4/mmm", "property": "optical response and colour of a metal", "method": {"name": "r²SCAN", "program": "dft", "known_error": "In our tests on 21 metals, its reflectance near 633 nm missed the measured one by 4 percentage points in the median, but by 19 to 28 in copper, TiN and AuAl₂, and in an earlier test by 38 in VN."}, "notes": ["The spectrum is that of independent particles, without local fields or spin–orbit coupling. The free electrons' damping isn't calculated, but taken as 0.1 eV. The transitions between bands are smeared by 0.1 eV, and their lifetimes, which would smooth peaks and dips, are left out.", "A reflectance is a flat surface's at normal incidence, and the colour is that of its mirror reflection in daylight. They and ε are means over polarisations. The film is free-standing and has that mean ε, and the sunlight is AM1.5G. The sphere is far smaller than the wavelength, and a value for a range is a mean over photon energy.", "The lowest plasmon is taken as the first energy at which ε₁ rises through zero with an ε₂ under 2, or under 5 if that zero is sharp. The strongest peak of energy loss can lie far higher. Over 8 eV ε₁ often grazes zero, so the plasmon can be many eV wide, and another zero could have counted. Its energy hasn't been tested against measurement."], "values": {"unscreened_plasma_energy_of_free_electrons_eV": 4.93, "least_unscreened_plasma_energy_over_polarisations_eV": 2.78, "polarisation_of_plasmon_and_onset": "across c", "lowest_plasmon_eV": 19.56, "interband_onset_eV": null, "reflectance_percent": {"450 nm": 52, "550 nm": 57, "633 nm": 56, "650 nm": 57}, "permittivity_at_633_nm": {"ε1": 0.42, "ε2": 24}, "interband_ε2": {"0.5 eV": 93, "0.75 eV": 53, "1 eV": 38, "1.25 eV": 27, "1.5 eV": 24, "2 eV": 23, "3 eV": 18, "5 eV": 12}, "colour_CIELAB": {"L*": 80, "a*": -2, "b*": 3, "C*": 4}, "sunlight_absorbed_by_an_opaque_piece_percent": 38, "daylight_through_a_10_nm_film_percent": 19, "width_of_hyperbolic_range_eV": 0.0, "absorption_of_a_small_sphere_in_water_um2_per_um3": {"400 to 700 nm": 13, "700 to 1350 nm": 5.0}, "mean_interband_ε2_from_800_to_2500_nm": 42}, "structure": {"cell": {"a": 3.321, "c": 16.891}, "sites": [["Zr", "4e", 0, 0, 0.4049], ["Ta", "4e", 0, 0, 0.2061], ["Ru", "2a", 0, 0, 0]], "relaxed_in": "r²SCAN", "starting_structure": "a calculated one from the Alexandria database"}, "ground_state": {"method": "r²SCAN", "program": "dft", "energy_above_hull_meV_per_atom": 86, "magnetic_order": "none"}, "notes_on_the_results": {"notes": ["The free electrons' plasma energy is 4.93 eV (5.7 across c and 2.8 along c). The plasmon is given for light polarised across c, where the crystal conducts best. That polarisation's ε₁ first rises through zero at 3.53 eV, but with an ε₂ of 14 that is too damped to count as a plasmon. The lowest zero that is sharp, or has little loss, is the plasmon at 19.56 eV.", "Up to 8 eV, the mean ε₂ of the transitions between bands has a local peak of 15 at 5.5 eV. For light polarised across c, the ε₂ of the transitions between bands is already over 1 at 0.3 eV, the lowest energy that is looked at, so no onset is given. A clear window, in which it stays under 1 just above the plasmon, is looked for only where the plasmon lies under 5 eV.", "At 633 nm, by axis, ε is −1.7 + 23i across c and 4.6 + 25i along c. Depending on the polarisation, it reflects 57% across c and 55% along c, a contrast of 2 points.", "Between 0.5 and 5 eV, a small sphere of it in water absorbs with its most prominent peak at 4.91 eV, where its cross-section for each volume is 45 μm² per μm³ and ε is −1.2 + 11i for the polarisation that absorbs most. The sphere's plasmon needs ε₁ near −3.5 and a small ε₂.", "From 1.51 eV to 2.27 eV, ε₁ is negative for one polarisation and positive for another, and that is the widest of several such stretches. But to count as hyperbolic it has to be larger in size than ε₂ in both, and no such range is 0.05 eV wide. Within that stretch it comes nearest at 1.60 eV, where ε is −2.9 + 26i across c and 3.4 + 23i along c."]}, "run_times": {"this_property": ["r²SCAN single point with independent-particle optics (5 atoms, 675 k-points, 88 bands, k·p interpolation between the k-points): 30 s on 4 vCPUs (AMD EPYC)."]}}